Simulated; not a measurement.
{"formula": "Zr3AgZn2", "space_group": "P4/mmm", "property": "Bader charges", "method": {"name": "r²SCAN, with Bader's analysis of the density", "program": "our DFT code", "known_error": "In our tests on over 100 crystals, our DFT code's and VASP's mean charges of an element differed by 0.01 e in the median, and by about 0.3 e at most, in perchlorates, where our DFT code's match a calculation with all the electrons."}, "notes": ["Sites are numbered by element in the order of the structure's list, and are given only where an element's atoms differ by 0.05 e or more.", "A Bader charge is not an oxidation state: in a salt it's usually smaller, and in an alloy it also counts how the atoms share the space.", "Our own script averages the atoms' charges, and gives any maximum of the density on a bond between two like atoms of a non-metal or metalloid to those atoms.", "Electrons between the atoms, as in an electride, count as an atom's unless the density has a maximum there."], "structure": {"cell": {"a": 3.283, "c": 10.534}, "sites": [["Zr", "1a", 0, 0, 0], ["Zr", "2g", 0, 0, 0.3212], ["Ag", "1d", 0.5, 0.5, 0.5], ["Zn", "2h", 0.5, 0.5, 0.1623]], "relaxed_in": "r²SCAN", "starting_structure": "a calculated one from the Alexandria database"}, "values": {"mean_charges_e": {"Zr": 1.13, "Ag": -1.16, "Zn": -1.11}, "charges_of_unlike_sites_e": {"Zr1": 1.07, "Zr2": 1.16}, "mean_basin_volumes_Å3": {"Zr": 16.9, "Ag": 23.1, "Zn": 19.8}}, "ground_state": {"method": "r²SCAN", "program": "our DFT code", "energy_above_hull_meV_per_atom": 56, "magnetic_order": "none"}, "run_times": {"this_property": ["Our DFT code, r²SCAN single point with Bader charges (6 atoms, 768 k-points): 13 s on 4 vCPUs (AMD EPYC)."]}}